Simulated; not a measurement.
{"formula": "La2TiS5", "space_group": "Pnma", "property": "spin–orbit splittings at the band edges", "method": {"name": "r²SCAN with spin–orbit coupling", "program": "dft", "known_error": "In our tests on 11 semiconductors with no atom heavier than tellurium, r²SCAN's split-off energies were typically 5% under the measured ones (in Carrier and Wei, arXiv:cond-mat/0403409), while its gaps are usually too narrow, and its spin splittings have had only one test against measurement (Sakano et al., arXiv:1205.3005)."}, "notes": ["The bands, and so the gap, were made self-consistent with spin–orbit coupling, with no atom moved.", "The crystal has an inversion, which with time reversal keeps every level twofold, so no band's spins are split."], "structure": {"cell": {"a": 11.31, "b": 8.161, "c": 7.338}, "sites": [["La", "8d", 0.1696, 0.0017, 0.0733], ["Ti", "4c", 0.0096, 0.25, 0.5744], ["S", "4c", 0.0077, 0.25, 0.933], ["S", "4c", 0.1907, 0.25, 0.3771], ["S", "4c", 0.2988, 0.25, 0.859], ["S", "8d", 0.0633, 0.5304, 0.6775]], "relaxed_in": "r²SCAN", "starting_structure": "a calculated one from the Alexandria database"}, "values": {"r²SCAN_gap_without_the_coupling_eV": 1.04, "r²SCAN_gap_with_the_coupling_eV": 1.03, "valence_top_at": "Γ", "conduction_bottom_at": "Γ", "valence_spin_splitting_meV": 0, "valence_spin_splitting_coefficient_α_eV_Å": 0, "conduction_spin_splitting_meV": 0, "conduction_spin_splitting_coefficient_α_eV_Å": 0}, "ground_state": {"method": "r²SCAN", "program": "dft", "energy_above_hull_meV_per_atom": 17, "magnetic_order": "none"}, "notes_on_the_results": {"notes": ["Without the coupling, neither edge is a threefold level that lies clear of the other bands, so no split-off energy is given.", "The remaining notes are on the crystal's structure and ground state.", "At its size, the gap in r²SCAN is typically 20 to 40% too narrow, by our tests, and can be under half the real one."]}, "run_times": {"this_property": ["r²SCAN+SOC single point with band energies (32 atoms, 18 k-points, with a search for the band edges over many further k-points): 90 s on 16 vCPUs (AMD EPYC)."]}}